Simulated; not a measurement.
{"formula": "CuCoGeS4", "space_group": "Imma", "property": "refractive index and optical absorption", "method": {"name": "r²SCAN by independent particles, moved to HSE06's gap, without excitons, local fields, phonons or spin–orbit coupling", "program": "dft", "known_error": "In our tests on 54 crystals with direct gaps over 1.2 eV, it missed the refractive index measured below the gap by 3% on average, while Abbe numbers were about a quarter too high, and absorption near the edge was often only half the measured."}, "notes": ["The onsets share the error of HSE06's gap. In our tests on eight compounds of Cr, Fe, Co or Ni without moments, HSE06's gap was always wider than the measured one, by 0.5 to 2.3 eV, about as much as it lay above plain r²SCAN's.", "The remaining notes are on the crystal's structure and ground state.", "r²SCAN puts Cu's and Ag's filled d levels too high, so such a compound's gap is typically 0.6 to 1.1 eV too narrow, and can close."], "caution": "Some of these results are doubtful; see the notes after them.", "structure": {"cell": {"a": 6.868, "b": 6.904, "c": 9.647}, "sites": [["Cu", "4e", 0, 0.25, 0.6311], ["Co", "4c", 0.25, 0.25, 0.25], ["Ge", "4a", 0, 0, 0], ["S", "8h", 0, 0.0291, 0.2451], ["S", "8i", 0.2424, 0.25, 0.0147]], "relaxed_in": "r²SCAN", "starting_structure": "a calculated one from the Alexandria database"}, "values": {"refractive_index_at_long_wavelengths": 3.48, "electronic_permittivity": 12.1, "refractive_index_at_589_nm": 4.16, "refractive_index_at_589_nm_by_polarisation": {"along a": 4.24, "along b": 4.15, "along c": 4.12}, "birefringence_at_long_wavelengths": 0.018, "birefringence_at_589_nm": 0.117, "abbe_number": null, "onset_of_direct_absorption_at_1_per_μm_eV": 1.12, "onset_above_band_gap_eV": 0.18, "onset_of_direct_absorption_at_10_per_μm_eV": 1.77, "direct_absorption_at_589_nm_per_μm": 24, "efficiency_of_an_ideal_solar_cell_0.5_μm_thick_by_direct_absorption_percent": 23.8}, "ground_state": {"method": "r²SCAN", "program": "dft", "energy_above_hull_meV_per_atom": 0, "magnetic_order": "none"}, "notes_on_the_results": {"notes": ["Every transition is moved up by 0.46 eV, which makes the least direct gap 0.96 eV, as in HSE06. The band gap in HSE06 is 0.94 eV, and without phonons nothing is absorbed between the two.", "The transition across r²SCAN's least direct gap, at Γ, is forbidden or nearly so: its Kane energy 2|p|²/m is under 0.01 eV. The first transition at that point whose mean Kane energy is 1 eV or more lies 0.63 eV higher.", "Some polarisation reaches 1 per μm at 1.04 eV, and at 1.50 eV all of them do, a spread of 0.45 eV. By axis, it is first reached at 1.50 eV along a, 1.10 eV along b and 1.04 eV along c. In between, the strongest absorption falls back to 1.3 per μm, at 1.49 eV.", "Up to 8 eV, the mean ε₂, smoothed, has peaks of 13 at 2.5 eV and 9.3 at 5.7 eV.", "Light of 589 nm lies above the direct gap, so the index there is the real part of a complex one, which we haven't tested and which can change fast with the wavelength. The mean index doesn't rise from 656 nm to 486, where it is 4.30 and 3.69, so it has no Abbe number.", "Sunlight (AM1.5G) offers 51.5 mA/cm² above the band gap of 0.94 eV, of which a film 500 nm thick on a mirror, with no reflection at its front, absorbs 40.1. With only the radiative loss of a perfect absorber with that gap, a film's efficiency would be 23.8%.", "If this gap lies between the filled and the empty d levels of Co, HSE06 may overstate it, since in pyrite it sets such levels over 1 eV farther apart than GW does (Zhang and Jiang, 2021, Front. Chem. 9, 747972). The onsets would then be too high, and the index too low."]}, "run_times": {"this_property": ["HSE06 single point with band energies (14 atoms, 4×4×4 k-mesh, bands at 1 k-point): 41 s on 16 vCPUs (AMD EPYC).", "HSE06 single point (14 atoms, 4×4×4 k-mesh): 63 s on 16 vCPUs (AMD EPYC).", "r²SCAN single point with independent-particle optics, 2 runs (14 atoms, 5×5×5 k-mesh): 22 s (1 k-point for the optics, 30 empty bands) and 6.2 min (57 empty bands) on 4 vCPUs (AMD EPYC).", "Together these used 54 vCPU-minutes."]}}